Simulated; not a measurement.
{"formula": "Eu3Ge5", "space_group": "Cmcm", "property": "electric field gradients and quadrupole couplings", "method": {"name": "r²SCAN", "program": "dft", "known_error": "In our tests on 74 crystals, none a known magnet or with a U, 83 quadrupole couplings lay typically 10% from the measured ones, but small ones can be far off, and in four salts with nearly degenerate d orbitals Fe's Mössbauer splittings were mostly 1.6 to 3 times too large."}, "notes": ["The gradients are for atoms at rest. Vzz is the tensor's principal value of largest size. A coupling is the size of eQVzz/h, for the isotope's tabulated quadrupole moment Q (Stone, IAEA, INDC(NDS)-0833, 2021). A site's number counts its element's sites in the structure's order.", "Spin–orbit coupling is left out, which can move the gradients at and beside Eu. In our tests it moved some heavy elements' by next to nothing, and Bi's in Bi₂Se₃ by over half.", "We haven't compared a gradient at Eu with measurement, so the known error doesn't cover it.", "The remaining notes are on the crystal's structure and ground state.", "r²SCAN puts Eu's filled 4f levels too high, which narrows the gap of a compound of divalent Eu or closes it, and its volume can be 5% too small.", "r²SCAN can choose the wrong magnetic order in a metal."], "caution": "Some of these results are doubtful; see the notes after them.", "values": {"sites": {"Eu1": {"Vzz_1e21_V_per_m2": -2.23, "asymmetry": 0.07, "Vzz_axis": "along c (towards a neighbouring Ge)", "isotope": "151Eu", "quadrupole_coupling_size_MHz": 48.7, "highest_NQR_line_MHz": 14.6}, "Eu2": {"Vzz_1e21_V_per_m2": 3.05, "asymmetry": 0.27, "Vzz_axis": "at 67° to its shortest bond (to Ge)", "isotope": "151Eu", "quadrupole_coupling_size_MHz": 66.6, "highest_NQR_line_MHz": 19.7}, "Ge1": {"Vzz_1e21_V_per_m2": -4.22, "asymmetry": 0.13, "isotope": "73Ge", "quadrupole_coupling_size_MHz": 20.0, "highest_NQR_line_MHz": 3.33}, "Ge2": {"Vzz_1e21_V_per_m2": -8.0, "asymmetry": 0.91, "isotope": "73Ge", "quadrupole_coupling_size_MHz": 37.9, "highest_NQR_line_MHz": 5.88}, "Ge3": {"Vzz_1e21_V_per_m2": -3.33, "asymmetry": 0.09, "isotope": "73Ge", "quadrupole_coupling_size_MHz": 15.8, "highest_NQR_line_MHz": 2.63}}}, "structure": {"cell": {"a": 9.686, "b": 7.912, "c": 9.726}, "sites": [["Eu", "4c", 0, 0.153, 0.25], ["Eu", "8e", 0.2941, 0, 0], ["Ge", "4c", 0, 0.5528, 0.25], ["Ge", "8f", 0, 0.1931, 0.5593], ["Ge", "8g", 0.1914, 0.7867, 0.25]], "relaxed_in": "r²SCAN", "starting_structure": "a calculated one from the Materials Project"}, "ground_state": {"method": "r²SCAN", "program": "dft", "energy_above_hull_meV_per_atom": 0, "magnetic_order": "ferrimagnetic", "kind_of_order_is_decided_in_this_method": false}, "notes_on_the_results": {"notes": ["At Ge1, Ge2 and Ge3, a coarser mesh of k-points may change the gradient by up to a quarter, or by 0.04 × 10²¹ V/m² where it is small.", "The gradients are those of the magnetic state, whose order, uneven filling of the orbitals or slight distortion can give a site a gradient or an asymmetry that the structure's symmetry forbids. Where it makes a site's atoms differ, the largest is given. Vzz runs from +2.79 to +3.05 at Eu2. An NQR line leaves out the hyperfine field of that order, which would split it.", "Where the asymmetry is near 1, Vzz's sign and axis say little.", "The remaining notes are on the crystal's structure and ground state.", "Only estimates put some other structures of this formula higher, so one may still be lower. They rest partly on a stored DFT result in the DFT code's r²SCAN+rVV10, shifted by a fit to the scale of the DFT code's r²SCAN, and partly on a structure that a learned potential relaxed, and DFT didn't.", "The magnetic order is undecided, since the lowest states are too close to rank with confidence."]}, "run_times": {"this_property": ["r²SCAN single point with electric field gradients, 2 runs (16 atoms, spin-polarised): 2.4 min (240 k-points) and 3.8 min (500 k-points) on 16 vCPUs (AMD EPYC)."]}}